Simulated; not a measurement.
{"formula": "CeZn2Ga2", "space_group": "I4/mmm", "property": "orbital make-up of the electronic states", "method": {"name": "r²SCAN, with Löwdin's projections of the states", "program": "our DFT code", "known_error": "In our tests on 61 crystals, our DFT code and VASP agreed within 0.05 eV on a centre and 1 point on a share nine times in ten, but another choice of orbitals often changes a share by 10 to 60% of itself, and typically moves a centre by 0.1 eV, or by 0.3 for an early metal's d and 0.7 for a metal's p."}, "notes": ["Our DFT code projects the states on free atoms' orbitals, made orthogonal by Löwdin's method, and our own script averages over energy, so counts and shares are approximate.", "A shell's centre is the mean energy of the middle 80% of its filled states, over all its element's atoms, and its marks are the means around their 10% and 90% points. Its count includes its share of the bonds, so a formally empty shell has one too.", "In our tests against measurement (in arXiv:1505.05245 and arXiv:2007.11150), r²SCAN put the d states of Zn and Cd 1.6 to 3.2 eV too high.", "Energies are from the Fermi level, and states are counted down to −12 eV, or −17 for Ce 5d, Zn 3d, Ga 4s and Ga 4p. A shell may have gaps between its marks, so its centre is a mean and needn't be a level. Weight in a distant band can pull a mark far out, and the centre too.", "Densities of states are of both spins, and are converged to about 5%, except beside narrow peaks and in dips. Those at the Fermi level are averaged over about 0.1 eV, so beside a steep edge they take in its tail.", "The rest of the states lies in shells that aren't named, such as most elements' outer s, or in no orbital, as between the atoms. Most metals' empty p shells aren't projected on, so their neighbours' counts and shares take in part of that weight.", "The d shell of Ce is wide enough to take in part of the neighbours' states, so its weight in the filled states and at the Fermi level can be too high.", "These states are calculated without spin–orbit coupling, which would split Ce 4f.", "The remaining notes are on the crystal's structure and ground state.", "r²SCAN leaves the 4f electron of trivalent Ce at the Fermi level, which can make an insulator a metal. A partly filled 4f shell has several states in r²SCAN, and a calculation can end in one that is up to 0.1 eV per atom above the lowest.", "r²SCAN can give a metal moments that are too large, or that the real one lacks, and can choose the wrong order."], "values": {"filled_shells": {"Ce 5d": {"electrons_per_atom": 2.5, "centre_eV": -2.27, "lower_mark_eV": -6.7, "upper_mark_eV": -0.4}, "Ce 4f": {"electrons_per_atom": 1.1, "centre_eV": -0.45, "lower_mark_eV": -1.5, "upper_mark_eV": -0.1}, "Zn 3d": {"electrons_per_atom": 9.9, "centre_eV": -7.61, "lower_mark_eV": -8.0, "upper_mark_eV": -7.2}, "Ga 4s": {"electrons_per_atom": 1.3, "centre_eV": -6.4, "lower_mark_eV": -9.5, "upper_mark_eV": -2.4}, "Ga 4p": {"electrons_per_atom": 2.6, "centre_eV": -3.05, "lower_mark_eV": -7.7, "upper_mark_eV": -0.8}}, "states_at_the_fermi_level_per_eV_per_atom": 0.42, "mean_states_per_eV_per_atom_in_ranges_from_the_fermi_level": {"−1.5 to 0 eV": 0.58, "−0.3 to 0 eV": 0.56, "0 to 0.3 eV": 0.4, "0 to 1.5 eV": 1.54}, "shares_at_the_fermi_level_percent": {"Ce 4f": 35, "Ce 5d": 29, "Ga 4p": 23, "Ga 4s": 3, "Zn 3d": 1, "the rest": 9}, "states_at_the_fermi_level_per_eV_per_atom_of_its_element": {"Ce 5d": 0.62, "Ce 4f": 0.73, "Zn 3d": 0.012, "Ga 4s": 0.036, "Ga 4p": 0.24}}, "structure": {"cell": {"a": 4.27, "c": 10.423}, "sites": [["Ce", "2a", 0, 0, 0], ["Zn", "4e", 0, 0, 0.3841], ["Ga", "4d", 0, 0.5, 0.25]], "relaxed_in": "r²SCAN", "starting_structure": "a calculated one from the Open Quantum Materials Database"}, "ground_state": {"method": "r²SCAN", "program": "our DFT code", "energy_above_hull_meV_per_atom": 43, "magnetic_order": "antiferromagnetic"}, "notes_on_the_results": {"notes": ["Within 1.5 eV of the Fermi level the density of states, per eV and atom and averaged over about 0.1 eV, is highest (4.22) at +1.40 eV. Within 1.5 eV of the Fermi level it is lowest (0.38) at +0.15 eV.", "The remaining notes are on the crystal's structure and ground state.", "The crystal lies 43 meV per atom above another structure of this formula, one built by analogy with a form of SmZn₂Ga₂, in space group I4/mmm too but with its atoms arranged differently."]}, "run_times": {"this_property": ["Our DFT code, r²SCAN single point with density of states (10 atoms, 294 k-points, 1,859-point k-mesh for the density of states, spin-polarised): 86 s on 16 vCPUs (Intel Xeon)."]}}